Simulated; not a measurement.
{"material": "Al0.83Sc0.17N with Lu on 4.17% of the cation sites, stress-free", "series": ["Wurtzites with 2 Lu on cation sites, in a cell of 48 formula units, stress-free: the host changes", "Al0.83Sc0.17N with 2 X on cation sites, in a cell of 48 formula units, stress-free: the element X changes", "Al0.83Sc0.17N with n Lu on cation sites, in a cell of 48 formula units, stress-free: the number n changes"], "method": "Plane-wave PAW DFT in our DFT code, with static nuclei, in a neutral periodic cell of 48 formula units, Al38Sc8Lu2N48. Structures were searched with the learned potential PET-MAD, which also proposed the steps, and relaxed on r²SCAN+rVV10's forces at the k-point (¼, ¼, ¼). Values in r²SCAN, PBEsol and LDA are each relaxed again in that functional, on its own lattice, and HSE06's are single points on the r²SCAN+rVV10 structures. Energies, gaps and charges are taken on four k-points that include Γ, after a search for lower electronic states, which also tries spin in the main method, and in the others if the gap is narrow. A gap is between the last filled and the first empty level there, a defect's included. The smooth cutoff is centred at 570 eV, or 510 eV in HSE06. The cell's size and c/a are free, and it keeps its hexagonal or cubic shape. The cations are in one fixed quasi-random arrangement. Coordinations are Hoppe's effective ones, with their weighted bond lengths. The layered structure is the wurtzite's own cell, relaxed with each column's mean buckling held at zero, so it needn't be a minimum. Rock salt and zinc blende have a quasi-random arrangement of their own. Two cells' levels are lined up by the mean electrostatic potential at their N atoms. There is no vibrational, surface or interface energy.", "known_errors": ["The checks against measurements give mean differences, for r²SCAN+rVV10 unless another method is named. Our marks were set beforehand. A value's is in brackets, and changes between compositions or stresses have to be within 50% of their size, with 80% going the right way.", "The lattice constant a, against AlScN and GaScN films: 0.8% off on 13 values (mark 1%); the changes are 31% off; 9 of 9 go the right way. This met our marks.", "The ratio c/a, against AlScN, AlBN, GaScN and ZnMgO films: 0.9% off on 20 values (mark 1.5%); the changes are 33% off; 12 of 12 go the right way. This met our marks.", "The HSE06 gap, against AlScN, AlBN, AlYN and ZnMgO films: 12% off on 13 values (mark 10%); the changes are 39% off; 7 of 8 go the right way. This missed our marks.", "The dopant's share past which rock salt is lower than wurtzite, against where it first appears in films: 33% off on 4 values (mark 25%). This missed our marks. It's 49% against 35 to 40% in AlScN, 37% against 58% in ZnMgO, and 19% against 30% in AlCrN.", "Other dopants weren't checked, nor the effects of vacancies or strain.", "VASP's r²SCAN+rVV10 differs by 1% on 7 energies (of 339 meV per formula unit on average).", "In undoped crystals, on 33 energies (of 350 meV per formula unit on average), the differences from the RPA are 3% for r²SCAN+rVV10, 5% for r²SCAN, 9% for PBEsol, 6% for LDA and 4% for HSE06.", "A doped cell's stress-free phases are searched twice, the second time harder. So a lower form may remain.", "Another quasi-random arrangement of the dopants changed 36 energies between phases by 5% on average, and 27 meV per formula unit at most."], "energy_over_the_wurtzite_phase_meV_per_formula_unit": {"layered hexagonal (held flat)": {"r²SCAN+rVV10": 149.5, "r²SCAN": 160.1, "PBEsol": 110.2, "LDA": 103.5, "HSE06": 147.6, "methods_agree_on_the_sign": "yes"}, "rock salt": {"r²SCAN+rVV10": 224.1, "r²SCAN": 268.6, "PBEsol": 136.2, "LDA": 118.7, "HSE06": 226.7, "methods_agree_on_the_sign": "yes"}, "zinc blende": {"r²SCAN+rVV10": 82.7, "r²SCAN": 82.3, "PBEsol": 77.0, "LDA": 79.1, "HSE06": 86.8, "methods_agree_on_the_sign": "yes"}}, "lowest_of_these": {"r²SCAN+rVV10": "wurtzite", "r²SCAN": "wurtzite", "PBEsol": "wurtzite", "LDA": "wurtzite", "HSE06": "wurtzite"}, "changes": {"from": "AlN with Sc on 16.7% of the cation sites, stress-free", "the layered hexagonal (held flat) phase's energy over the wurtzite phase's, in meV per formula unit": {"r²SCAN+rVV10": 6.8, "r²SCAN": 6.8, "PBEsol": 4.9, "LDA": 5.5, "HSE06": 7.0, "methods_agree_on_the_sign": "yes"}, "the rock salt phase's energy over the wurtzite phase's, in meV per formula unit": {"r²SCAN+rVV10": 17.7, "r²SCAN": 18.5, "PBEsol": 17.8, "LDA": 19.1, "HSE06": 22.4, "methods_agree_on_the_sign": "yes"}, "the zinc blende phase's energy over the wurtzite phase's, in meV per formula unit": {"r²SCAN+rVV10": 6.6, "r²SCAN": 6.5, "PBEsol": 6.3, "LDA": 6.5, "HSE06": 6.5, "methods_agree_on_the_sign": "yes"}, "the wurtzite phase's gap, in eV": {"r²SCAN+rVV10": -0.08, "r²SCAN": -0.08, "PBEsol": -0.06, "LDA": -0.05, "HSE06": -0.1, "methods_agree_on_the_sign": "yes"}, "the wurtzite phase's last filled and first empty levels, in eV": {"HSE06": [-0.01, -0.12]}}, "phases": {"wurtzite": {"search": "PET-MAD relaxed 51 starts, of which 51 kept this phase, and r²SCAN+rVV10 refined 2.", "r²SCAN+rVV10": {"a_A": 3.204, "c_A": 5.024, "c_over_a": 1.568, "mean_u": 0.3877, "least_and_most_buckling_of_a_column_A": [0.32, 0.64], "volume_per_cation_site_A3": 22.33, "by_element": {"Al": {"coordination": 4.0, "bond_A": 1.902, "bader_charge_e": 2.5}, "Lu": {"coordination": 4.0, "bond_A": 2.135, "bader_charge_e": 1.92}, "Sc": {"coordination": 4.0, "bond_A": 2.066, "bader_charge_e": 1.89}, "N": {"coordination": 3.8, "bond_A": 1.924, "bader_charge_e": -2.37}}}, "r²SCAN": {"a_A": 3.208, "c_A": 5.036}, "PBEsol": {"a_A": 3.211, "c_A": 5.021}, "LDA": {"a_A": 3.186, "c_A": 4.976}, "gap_eV": {"r²SCAN+rVV10": 4.18, "r²SCAN": 4.2, "PBEsol": 3.68, "LDA": 3.68, "HSE06": 5.06}}, "layered hexagonal (held flat)": {"r²SCAN+rVV10": {"a_A": 3.383, "c_A": 4.259, "c_over_a": 1.259, "mean_u": 0.5, "least_and_most_buckling_of_a_column_A": [0.0, 0.0], "volume_per_cation_site_A3": 21.1, "by_element": {"Al": {"coordination": 4.6, "bond_A": 1.968, "bader_charge_e": 2.51}, "Lu": {"coordination": 4.9, "bond_A": 2.146, "bader_charge_e": 1.92}, "Sc": {"coordination": 4.9, "bond_A": 2.094, "bader_charge_e": 1.88}, "N": {"coordination": 4.5, "bond_A": 1.99, "bader_charge_e": -2.38}}}, "r²SCAN": {"a_A": 3.387, "c_A": 4.266}, "PBEsol": {"a_A": 3.391, "c_A": 4.252}, "LDA": {"a_A": 3.365, "c_A": 4.212}, "gap_eV": {"r²SCAN+rVV10": 2.44, "r²SCAN": 2.46, "PBEsol": 2.02, "LDA": 1.96, "HSE06": 3.35}, "last_filled_and_first_empty_levels'_shifts_from_the_wurtzite_phase_eV": {"HSE06": [1.4, -0.31]}}, "rock salt": {"search": "PET-MAD relaxed 51 starts, of which 51 kept this phase, and r²SCAN+rVV10 refined 2.", "r²SCAN+rVV10": {"a_A": 4.165, "volume_per_cation_site_A3": 18.07, "by_element": {"Al": {"coordination": 5.9, "bond_A": 2.057, "bader_charge_e": 2.53}, "Sc": {"coordination": 5.9, "bond_A": 2.145, "bader_charge_e": 1.89}, "Lu": {"coordination": 5.9, "bond_A": 2.179, "bader_charge_e": 1.94}, "N": {"coordination": 5.8, "bond_A": 2.072, "bader_charge_e": -2.4}}}, "r²SCAN": {"a_A": 4.171}, "PBEsol": {"a_A": 4.169}, "LDA": {"a_A": 4.134}, "gap_eV": {"r²SCAN+rVV10": 2.12, "r²SCAN": 2.14, "PBEsol": 1.64, "LDA": 1.56, "HSE06": 3.01}, "last_filled_and_first_empty_levels'_shifts_from_the_wurtzite_phase_eV": {"HSE06": [1.29, -0.75]}}, "zinc blende": {"search": "PET-MAD relaxed 51 starts, of which 51 kept this phase, and r²SCAN+rVV10 refined 2.", "r²SCAN+rVV10": {"a_A": 4.478, "volume_per_cation_site_A3": 22.46, "by_element": {"Al": {"coordination": 4.0, "bond_A": 1.906, "bader_charge_e": 2.49}, "Sc": {"coordination": 4.0, "bond_A": 2.064, "bader_charge_e": 1.86}, "Lu": {"coordination": 4.0, "bond_A": 2.134, "bader_charge_e": 1.9}, "N": {"coordination": 3.9, "bond_A": 1.928, "bader_charge_e": -2.36}}}, "r²SCAN": {"a_A": 4.485}, "PBEsol": {"a_A": 4.484}, "LDA": {"a_A": 4.448}, "gap_eV": {"r²SCAN+rVV10": 3.31, "r²SCAN": 3.34, "PBEsol": 2.79, "LDA": 2.8, "HSE06": 4.06}, "last_filled_and_first_empty_levels'_shifts_from_the_wurtzite_phase_eV": {"HSE06": [-0.01, -1.01]}}}, "r²SCAN+rVV10_structure_of_the_wurtzite_phase": {"cell_A": [[9.612, 0.0, 0.0], [0.0, 11.099, 0.0], [0.0, 0.0, 10.049]], "fractional_positions": {"Al": "0.0023 0.0006 0.0009; 0.1656 0.2471 0.9995; 0.0012 0.1622 0.2501; 0.1642 0.4043 0.2499; 0.9967 0.9991 0.5007; 0.1607 0.2490 0.5011; 0.0001 0.1602 0.7504; 0.1671 0.4115 0.7533; 0.0051 0.4975 0.9993; 0.1674 0.7561 0.9960; 0.1644 0.9251 0.2482; 0.0013 0.5006 0.5079; 0.1605 0.7561 0.5082; 0.0016 0.6709 0.7529; 0.1641 0.9221 0.7540; 0.3306 0.0015 0.0028; 0.5000 0.2506 0.0033; 0.3329 0.1714 0.2485; 0.5021 0.4076 0.2505; 0.5043 0.2460 0.4979; 0.3317 0.1630 0.7517; 0.3308 0.4939 0.0095; 0.4972 0.7528 0.9975; 0.5025 0.9245 0.2514; 0.5068 0.7552 0.5053; 0.4975 0.9199 0.7505; 0.8339 0.2478 0.0027; 0.6661 0.1630 0.2535; 0.6712 0.9983 0.5031; 0.8341 0.2422 0.5008; 0.6666 0.1598 0.7471; 0.6630 0.5007 0.0037; 0.8362 0.7534 0.9938; 0.8332 0.9245 0.2528; 0.6680 0.5034 0.5025; 0.8335 0.7509 0.5096; 0.6677 0.6750 0.7529; 0.8389 0.9166 0.7482", "Lu": "0.0018 0.6716 0.2464; 0.8341 0.4140 0.7444", "Sc": "0.3319 0.0021 0.4917; 0.4974 0.4094 0.7485; 0.3347 0.6723 0.2414; 0.3306 0.4954 0.4850; 0.3325 0.6666 0.7451; 0.6680 0.0000 0.9932; 0.8337 0.4097 0.2476; 0.6647 0.6746 0.2445", "N": "0.9993 0.0021 0.1909; 0.1646 0.2433 0.1890; 0.9997 0.1627 0.4405; 0.1470 0.4078 0.4373; 0.0017 0.9994 0.6902; 0.1638 0.2462 0.6934; 0.9993 0.1661 0.9411; 0.1683 0.4121 0.9432; 0.0136 0.4888 0.1841; 0.1728 0.7713 0.1802; 0.9987 0.6664 0.4614; 0.1511 0.9132 0.4363; 0.0193 0.5092 0.6959; 0.1556 0.7622 0.6970; 0.0023 0.6656 0.9467; 0.1668 0.9218 0.9430; 0.3339 0.0063 0.1989; 0.5026 0.2447 0.1928; 0.3313 0.1832 0.4369; 0.5179 0.4085 0.4411; 0.3301 0.9997 0.6987; 0.4999 0.2307 0.6855; 0.3340 0.1673 0.9437; 0.4969 0.4165 0.9558; 0.3319 0.4830 0.2038; 0.4990 0.7699 0.1827; 0.3329 0.6829 0.4564; 0.5142 0.9145 0.4401; 0.3222 0.4897 0.6886; 0.5112 0.7605 0.6932; 0.3320 0.6615 0.9595; 0.4854 0.9136 0.9382; 0.6670 0.0030 0.1999; 0.8330 0.2323 0.1910; 0.6684 0.1625 0.4429; 0.8343 0.4147 0.4657; 0.6682 0.9954 0.6977; 0.8338 0.2271 0.6866; 0.6660 0.1803 0.9356; 0.8332 0.4170 0.9631; 0.6545 0.4965 0.1901; 0.8292 0.7707 0.1791; 0.6695 0.6687 0.4520; 0.8341 0.9153 0.4456; 0.6568 0.5175 0.6895; 0.8352 0.7515 0.6989; 0.6662 0.6687 0.9458; 0.8486 0.9138 0.9346"}}, "run_times": ["one phase's search with PET-MAD, and its r²SCAN+rVV10 relaxations in our DFT code (96 atoms): 140 s on 4 vCPUs (AMD EPYC).", "one phase's search with PET-MAD, and its r²SCAN+rVV10 relaxations in our DFT code, 5 runs (96 atoms): 122 to 265 s each on 8 vCPUs (AMD EPYC).", "one route's r²SCAN+rVV10 relaxations and elastic bands in our DFT code, with starts and steps from PET-MAD (96 atoms): 723 s on 8 vCPUs (AMD EPYC).", "r²SCAN+rVV10 single points in our DFT code, with a search for lower electronic states and Bader charges (96 atoms): 560 s on 16 vCPUs (Intel Xeon).", "the phases, bands and saddle relaxed again in r²SCAN, in our DFT code, with steps from PET-MAD (96 atoms): 608 s on 8 vCPUs (AMD EPYC).", "r²SCAN single points in our DFT code, with a search for lower electronic states (96 atoms): 177 s on 16 vCPUs (AMD EPYC).", "the phases, bands and saddle relaxed again in PBEsol, in our DFT code, with steps from PET-MAD (96 atoms): 360 s on 8 vCPUs (AMD EPYC).", "PBEsol single points in our DFT code, with a search for lower electronic states (96 atoms): 46 s on 16 vCPUs (AMD EPYC).", "the phases, bands and saddle relaxed again in LDA, in our DFT code, with steps from PET-MAD (96 atoms): 392 s on 8 vCPUs (AMD EPYC).", "LDA single points in our DFT code, with a search for lower electronic states (96 atoms): 48 s on 16 vCPUs (AMD EPYC).", "HSE06 single points in our DFT code, with a search for lower electronic states (96 atoms): 35 s on one H200."]}